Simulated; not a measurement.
{"formula": "NiCr2O6", "space_group": "P-1", "property": "electric field gradients and quadrupole couplings", "method": {"name": "r²SCAN+U (U = 2.4 eV on Ni and 1 eV on Cr)", "program": "our DFT code", "known_error": "In our tests on 74 crystals, none a known magnet or with a U, 83 quadrupole couplings lay typically 10% from the measured ones, but small ones can be far off, and in four salts with nearly degenerate d orbitals Fe's Mössbauer splittings were mostly 1.6 to 3 times too large."}, "notes": ["The gradients are for atoms at rest. Vzz is the tensor's principal value of largest size. A coupling is the size of eQVzz/h, for the isotope's tabulated quadrupole moment Q (Stone, IAEA, INDC(NDS)-0833, 2021). A site's number counts its element's sites in the structure's order.", "The gradients are those of the magnetic state, whose order, uneven filling of the orbitals or slight distortion can give a site a gradient or an asymmetry that the structure's symmetry forbids. Where it makes a site's atoms differ, the largest is given. An NQR line leaves out the hyperfine field of that order, which would split it.", "The remaining notes are on the crystal's structure and ground state.", "In our tests on oxides, the gap in r²SCAN with a U missed measured ones by 0.5 eV on average, and was about as often too wide as too narrow.", "r²SCAN+U can choose the wrong magnetic order, or give one to a crystal that really has none."], "caution": "Some of these results are doubtful; see the notes after them.", "values": {"sites": {"Ni1": {"Vzz_1e21_V_per_m2": 8.64, "asymmetry": 0.24, "isotope": "61Ni", "quadrupole_coupling_size_MHz": 33.8, "highest_NQR_line_MHz": 17.1}, "Ni2": {"Vzz_1e21_V_per_m2": 11.5, "asymmetry": 0.14, "isotope": "61Ni", "quadrupole_coupling_size_MHz": 45.1, "highest_NQR_line_MHz": 22.6}, "Cr1": {"Vzz_1e21_V_per_m2": 8.22, "asymmetry": 0.29, "isotope": "53Cr", "quadrupole_coupling_size_MHz": 29.8, "highest_NQR_line_MHz": 15.1}, "Cr2": {"Vzz_1e21_V_per_m2": 11.3, "asymmetry": 0.65, "isotope": "53Cr", "quadrupole_coupling_size_MHz": 41.0, "highest_NQR_line_MHz": 21.9}, "Cr3": {"Vzz_1e21_V_per_m2": 10.2, "asymmetry": 0.81, "isotope": "53Cr", "quadrupole_coupling_size_MHz": 36.8, "highest_NQR_line_MHz": 20.3}, "O1": {"Vzz_1e21_V_per_m2": 4.81, "asymmetry": 0.9, "Vzz_axis": "towards a neighbouring Cr", "isotope": "17O", "quadrupole_coupling_size_MHz": 2.98, "highest_NQR_line_MHz": 0.801}, "O2": {"Vzz_1e21_V_per_m2": 5.03, "asymmetry": 0.89, "Vzz_axis": "towards a neighbouring Cr", "isotope": "17O", "quadrupole_coupling_size_MHz": 3.11, "highest_NQR_line_MHz": 0.839}, "O3": {"Vzz_1e21_V_per_m2": 1.64, "asymmetry": 0.76, "Vzz_axis": "at 30° to its shortest bond (to Cr)", "isotope": "17O", "quadrupole_coupling_size_MHz": 1.01, "highest_NQR_line_MHz": 0.279}, "O4": {"Vzz_1e21_V_per_m2": 5.17, "asymmetry": 0.94, "Vzz_axis": "towards a neighbouring Cr", "isotope": "17O", "quadrupole_coupling_size_MHz": 3.2, "highest_NQR_line_MHz": 0.855}, "O5": {"Vzz_1e21_V_per_m2": -4.82, "asymmetry": 0.99, "isotope": "17O", "quadrupole_coupling_size_MHz": 2.98, "highest_NQR_line_MHz": 0.79}, "O6": {"Vzz_1e21_V_per_m2": -5.36, "asymmetry": 0.87, "Vzz_axis": "at 79° to its shortest bond (to Cr)", "isotope": "17O", "quadrupole_coupling_size_MHz": 3.31, "highest_NQR_line_MHz": 0.895}, "O7": {"Vzz_1e21_V_per_m2": -3.94, "asymmetry": 0.49, "Vzz_axis": "at 79° to its shortest bond (to Cr)", "isotope": "17O", "quadrupole_coupling_size_MHz": 2.44, "highest_NQR_line_MHz": 0.702}, "O8": {"Vzz_1e21_V_per_m2": -3.92, "asymmetry": 0.67, "Vzz_axis": "at 76° to its shortest bond (to Cr)", "isotope": "17O", "quadrupole_coupling_size_MHz": 2.43, "highest_NQR_line_MHz": 0.679}, "O9": {"Vzz_1e21_V_per_m2": 5.59, "asymmetry": 0.34, "Vzz_axis": "along c", "isotope": "17O", "quadrupole_coupling_size_MHz": 3.46, "highest_NQR_line_MHz": 1.02}}}, "structure": {"cell": {"a": 5.022, "b": 7.146, "c": 9.088, "alpha": 102.76, "beta": 90.58, "gamma": 98.18}, "sites": [["Ni", "1a", 0, 0, 0], ["Ni", "2i", 0.0502, 0.9748, 0.6603], ["Cr", "2i", 0.153, 0.432, 0.2378], ["Cr", "2i", 0.4791, 0.294, 0.5215], ["Cr", "2i", 0.5015, 0.2907, 0.9088], ["O", "2i", 0.1215, 0.1799, 0.1997], ["O", "2i", 0.172, 0.1529, 0.5297], ["O", "2i", 0.1383, 0.5137, 0.7582], ["O", "2i", 0.204, 0.1367, 0.8534], ["O", "2i", 0.3054, 0.4533, 0.4256], ["O", "2i", 0.3205, 0.4438, 0.0623], ["O", "2i", 0.3039, 0.8281, 0.0238], ["O", "2i", 0.3551, 0.8311, 0.6002], ["O", "2i", 0.3872, 0.7015, 0.2857]], "relaxed_in": "r²SCAN+U (U = 2.4 eV on Ni and 1 eV on Cr)", "starting_structure": "a guess, made by putting other elements into another crystal's structure, and relaxing or resizing it with learned potentials"}, "ground_state": {"method": "r²SCAN+U", "program": "our DFT code", "energy_above_hull_meV_per_atom": 108, "magnetic_order": "antiferromagnetic"}, "notes_on_the_results": {"notes": ["By Löwdin's projections, O4's p orbital along the axis of Vzz holds 1.54 electrons, and the two across it 1.70 each on average; O6's p orbital along the axis of Vzz holds 1.73 electrons, and the two across it 1.59 each on average; O9's p orbital along the axis of Vzz holds 1.55 electrons, and the two across it 1.69 each on average. These counts move charge from anions to cations, so they compare only between sites with like neighbours, and to about 0.03 electron. In our tests an imbalance of under 0.2 electron followed the gradient poorly.", "The gradient at Ni1 and Ni2 is less sure than the known error says. In our repeats of gradients over 0.3 × 10²¹ V/m² that passed our other checks, our DFT code's and VASP's sizes differed by over a quarter at 17 of 48 sites of Ni and 12 of 44 of Ir, against 4% of all others.", "Where the asymmetry is near 1, Vzz's sign and axis say little.", "The remaining notes are on the crystal's structure and ground state.", "The electrons with a U may settle in several states, and this is the lowest that a search found in this cell."]}, "run_times": {"this_property": ["Our DFT code, r²SCAN+U single point with electric field gradients (54 atoms, 80 k-points, spin-polarised): 5.7 min on 16 vCPUs (AMD EPYC).", "Our DFT code, r²SCAN+U single point (54 atoms, 80 k-points, spin-polarised): 6.8 min on 16 vCPUs (AMD EPYC).", "Together these used 3.3 vCPU-hours."]}}